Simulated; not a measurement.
{"formula": "Sc8FeBi2", "space_group": "Immm", "property": "a calculation that gave no result", "of": {"calculation": "a calculation of field gradients", "settings": {"element": "Bi", "spin_orbit": false}}, "method": {"name": "a calculation of field gradients, for the crystal as relaxed in r²SCAN", "program": "dft"}, "notes": ["The remaining notes are on the crystal's structure and ground state.", "r²SCAN puts the magnetic metals Cr, Fe and Co too low in energy beside many of their compounds, so one that has been made can seem unstable, most of all where that element is among its competing phases."], "caution": "The crystal's structure or ground state is in some doubt; see the notes after the results.", "structure": {"cell": {"a": 5.131, "b": 6.548, "c": 14.68}, "sites": [["Sc", "4g", 0, 0.2401, 0], ["Sc", "4i", 0, 0, 0.1857], ["Sc", "8l", 0, 0.237, 0.3831], ["Fe", "2b", 0, 0.5, 0.5], ["Bi", "4j", 0.5, 0, 0.3126]], "relaxed_in": "r²SCAN", "starting_structure": "a calculated one from the Alexandria database"}, "ground_state": {"method": "r²SCAN", "program": "dft", "energy_above_hull_meV_per_atom": 144, "magnetic_order": "antiferromagnetic", "kind_of_order_is_decided_in_this_method": false}, "notes_on_the_results": {"notes": ["The electrons settled in another state when they were calculated again.", "The remaining notes are on the crystal's structure and ground state.", "The magnetic order is undecided, since the lowest states are too close to rank with confidence. DFT often gives a metal weak moments that the real one lacks, so this one's may not be real."]}, "run_times": {"this_calculation": ["r²SCAN single point with electric field gradients, 2 runs (22 atoms, 450 k-points, spin-polarised, 800 eV cutoff): 13 to 43 min each on 32 vCPUs (Intel Xeon)."]}}